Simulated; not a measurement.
{"formula": "HfCo2Ga5", "space_group": "I4/mmm", "property": "electric field gradients and quadrupole couplings", "method": {"name": "r²SCAN", "program": "dft", "known_error": "In our tests on 74 crystals, none a known magnet or with a U, 83 quadrupole couplings lay typically 10% from the measured ones, but small ones can be far off, and in four salts with nearly degenerate d orbitals Fe's Mössbauer splittings were mostly 1.6 to 3 times too large."}, "notes": ["The gradients are for atoms at rest. Vzz is the tensor's principal value of largest size. A coupling is the size of eQVzz/h, for the isotope's tabulated quadrupole moment Q (Stone, IAEA, INDC(NDS)-0833, 2021). A site's number counts its element's sites in the structure's order.", "Spin–orbit coupling is left out, which can move the gradients at and beside Hf. In our tests it moved some heavy elements' by next to nothing, and Bi's in Bi₂Se₃ by over half.", "The gradients are those of the magnetic state, whose order, uneven filling of the orbitals or slight distortion can give a site a gradient or an asymmetry that the structure's symmetry forbids. Where it makes a site's atoms differ, the largest is given. An NQR line leaves out the hyperfine field of that order, which would split it.", "The remaining notes are on the crystal's structure and ground state.", "r²SCAN puts the magnetic metals Cr, Fe and Co too low in energy beside many of their compounds, so one that has been made can seem unstable, most of all where that element is among its competing phases."], "caution": "Some of these results are doubtful; see the notes after them.", "structure": {"cell": {"a": 3.931, "c": 14.72}, "sites": [["Hf", "2a", 0, 0, 0], ["Co", "4e", 0, 0, 0.2378], ["Ga", "2b", 0, 0, 0.5], ["Ga", "8g", 0, 0.5, 0.1483]], "relaxed_in": "r²SCAN", "starting_structure": "a calculated one from the Alexandria database"}, "values": {"sites": {"Hf": {"Vzz_1e21_V_per_m2": 2.56, "asymmetry": 0.0, "isotope": "177Hf", "quadrupole_coupling_size_MHz": 209, "highest_NQR_line_MHz": 44.7}, "Co": {"Vzz_1e21_V_per_m2": -1.69, "asymmetry": 0.0, "isotope": "59Co", "quadrupole_coupling_size_MHz": 17.2, "highest_NQR_line_MHz": 3.68}, "Ga1": {"Vzz_1e21_V_per_m2": 10.5, "asymmetry": 0.0, "Vzz_axis": "along c", "isotope": "69Ga", "quadrupole_coupling_size_MHz": 43.6, "highest_NQR_line_MHz": 21.8}, "Ga2": {"Vzz_1e21_V_per_m2": 6.09, "asymmetry": 0.39, "Vzz_axis": "at right angles to c", "isotope": "69Ga", "quadrupole_coupling_size_MHz": 25.2, "highest_NQR_line_MHz": 12.9}}}, "ground_state": {"method": "r²SCAN", "program": "dft", "energy_above_hull_meV_per_atom": 38, "magnetic_order": "ferromagnetic"}, "notes_on_the_results": {"notes": ["By Löwdin's projections, Ga1's p orbital along the axis of Vzz holds 0.54 electrons, and the two across it 0.76 each on average; Ga2's p orbital along the axis of Vzz holds 0.69 electrons, and the two across it 0.79 each on average. These counts move charge from anions to cations, so they compare only between sites with like neighbours, and to about 0.03 electron. In our tests such counts followed large changes of a gradient, but not always those of about 10%.", "At Hf and Co, a coarser mesh of k-points may change the gradient by up to a quarter, or by 0.04 × 10²¹ V/m² where it is small.", "The remaining notes are on the crystal's structure and ground state.", "DFT often gives a metal weak moments that the real one lacks, so this one's may not be real."]}, "run_times": {"this_property": ["r²SCAN single point with electric field gradients, 2 runs (8 atoms, spin-polarised): 42 s (1,728 k-points) and 63 s (3,456 k-points) on 16 vCPUs (AMD EPYC).", "r²SCAN single point (8 atoms, 1,152 k-points, spin-polarised): 29 s on 16 vCPUs (AMD EPYC).", "Together these used 36 vCPU-minutes."]}}